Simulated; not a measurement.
{"formula": "K2SrFeO4", "space_group": "I-4", "property": "relaxed structure and formation energy", "method": {"name": "r²SCAN+U (U = 2.5 eV on Fe)", "program": "dft", "known_error": "On oxides and halides with a U in our tests, it missed measured formation enthalpies by 0.03 eV per atom and volumes by 1% on average. Its competing phases and elements may have used any of our builds. Put on one zero, their energies agreed within 0.13 meV per atom in nine of ten, but about one magnetic run in fifty ended in another state."}, "notes": ["A learned potential took the relaxation's first steps, and DFT finished it. No distortion of lower symmetry was looked for, except any that an order of spins or orbitals brings, so the crystal may be unstable against one.", "The hull is built from a list of measured and predicted phases of these elements, in the same method. Most of those were relaxed by a learned potential and then loosely by DFT, which in a few left the potential's cell as it was.", "The energies of the metals with a U, and of O₂, F₂ and Cl₂, each have a shift that is fitted to measured formation enthalpies.", "A label such as K1 counts that element's sites, in the structure's order.", "The formation energy is relative to bcc K, fcc Sr (ferromagnetic in r²SCAN, unlike the real metal; the moments lower that metal by about 8 meV per Sr atom), Fe's fitted energy and O₂'s fitted energy.", "Our list of phases has no other structure of this formula, so none was compared.", "Its gap is called direct or indirect in the zone of the magnetic cell, which is 4 times as large as the crystal's primitive cell and folds its bands.", "In our tests on oxides, the gap in r²SCAN with a U missed measured ones by 0.5 eV on average, and was about as often too wide as too narrow.", "r²SCAN+U can choose the wrong magnetic order, or give one to a crystal that really has none."], "caution": "Some of these results are doubtful; see the notes after them.", "values": {"formation_energy_eV_per_atom": -1.921, "energy_above_hull_meV_per_atom": 66, "band_gap_eV": 1.84, "gap_is_direct": true, "least_direct_gap_eV": 1.84, "density_g_per_cm3": 3.44, "volume_Å3_per_atom": 17.25, "magnetic_order": "antiferromagnetic", "kind_of_order_is_decided_in_this_method": true, "net_moment_μB_per_formula_unit": 0.0, "dimensions_of_bonding": 3, "is_polar": false, "nearest_neighbours_Å": {"Fe–O": 1.8, "Sr–O": 2.4, "K–O": 2.63}, "neighbours": {"K1": "8 O (4 at 2.63 and 4 at 3.26 Å)", "K2": "8 O (4 at 2.73 and 4 at 3.47 Å)", "Sr": "4 O at 2.40 Å [SrO₄ tetrahedron, angles 104 to 121°]", "Fe": "4 O at 1.80 Å [FeO₄, with angles of 98 and 137°]", "O": "1 Fe at 1.80 Å, 1 Sr at 2.40 Å and 4 K (2 at 2.63 to 2.73 and 2 at 3.26 to 3.47 Å)"}, "shortest_distances_of_other_pairs_Å": {"K–K": 3.57, "K–Sr": 3.57, "K–Fe": 3.57, "Sr–Fe": 3.57}, "lowest_mixture_of_other_formulas": [{"formula": "K4FeO4", "space_group": "P-1", "share_of_atoms": 0.562, "formation_energy_eV_per_atom": -1.575, "structure_is_by_analogy": true}, {"formula": "Sr2FeO4", "space_group": "I4/mmm", "share_of_atoms": 0.438, "formation_energy_eV_per_atom": -2.517, "structure_is_from": "the Materials Project"}], "energy_above_that_mixture_meV_per_atom": 66}, "structure": {"cell": {"a": 6.104, "c": 7.405}, "sites": [["K", "2a", 0, 0, 0], ["K", "2c", 0, 0.5, 0.25], ["Sr", "2b", 0, 0, 0.5], ["Fe", "2d", 0, 0.5, 0.75], ["O", "8g", 0.1774, 0.2909, 0.6603]], "relaxed_in": "r²SCAN+U (U = 2.5 eV on Fe)", "before_relaxation": {"source": "a calculated one from the Alexandria database", "space_group": "I-4", "cell": {"a": 6.151, "c": 7.81}, "sites": [["K", "2a", 0, 0, 0], ["K", "2c", 0, 0.5, 0.25], ["Sr", "2b", 0, 0, 0.5], ["Fe", "2d", 0, 0.5, 0.75], ["O", "8g", 0.1731, 0.2912, 0.6534]]}}, "notes_on_the_results": {"notes": ["Through its 4 O, Sr shares corners with 4 Fe. Through its 4 O, Fe shares corners with 4 Sr. That count leaves out K.", "Occupations of the d shells' natural orbitals, out of 1 for each spin, with U = 2.5 eV on Fe: Fe, majority 0.99 × 3, 0.98, 0.66 and minority 0.38, 0.27 × 2, 0.20, 0.18.", "The electrons with a U may settle in several states, and this is the lowest that a search found in this cell."]}, "run_times": {"relaxation_and_ground_state": ["The learned potential PET-OMat, first guess at the structure, which DFT may not use (8 atoms): 7 s on 4 vCPUs (Intel Xeon).", "r²SCAN+U single point, 13 runs: from 6 s (8 atoms, 4×4×4 k-mesh, light settings) to 49 s (32 atoms, 16 k-points, spin-polarised, light settings) on 4 vCPUs (Intel Xeon), summing to 5.2 min.", "r²SCAN+U single point, 2 runs (spin-polarised): 11 s (32 atoms, 72 k-points) and 16 s (16 atoms, 144 k-points) on 16 vCPUs (AMD EPYC).", "r²SCAN+U search for the lowest filling of the orbitals, 2 runs (spin-polarised, light settings): 7 s (8 atoms, 16 k-points) and 40 s (32 atoms, 9 k-points) on 4 vCPUs (Intel Xeon).", "r²SCAN+U relaxation (8 atoms, 4×4×4 k-mesh, spin-polarised, 6 steps): 23 s on 4 vCPUs (Intel Xeon).", "r²SCAN+U single point with band energies, 2 runs (32 atoms, 72 k-points, spin-polarised): 31 s (bands at 12 k-points) and 87 s (bands at 44 k-points) on 16 vCPUs (Intel Xeon).", "Together these used 65 vCPU-minutes."]}}